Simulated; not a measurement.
{"material": "amorphous Si₅₆Zr₂₃B₂₁ oxide", "nominal_atomic_percent": {"B": 7.25, "O": 65.46, "Si": 19.34, "Zr": 7.94}, "how_its_cells_were_made": "The learned potential PET-MAD-S 1.6 cooled 6 melts of about 100 atoms (starting temperature 4000 to 4500 K) at 110 to 120 K/ps, with its pressure corrected to DFT's, to 45% of their starting temperature, and then to 300 K in a few ps. VASP, in r²SCAN+rVV10 without spin, then relaxed each glass's atoms and volume at 0 K. Springs kept the hot anions from pairing. So fast a quench leaves more disorder than a real glass has, and the composition may really crystallise or unmix.", "cell": "Number 5 of 6. One cell's values scatter about the glass's.", "atoms_in_the_cell": {"B": 6, "O": 63, "Si": 19, "Zr": 8}, "structure": {"method": "A learned potential's quench, last relaxed in r²SCAN+rVV10 by our DFT code.", "cubic_cell_side_angstrom": 10.966, "positions_angstrom": {"B": [[7.01, 9.25, 10.07], [7.93, 3.56, 7.1], [1.51, 2.55, 5.62], [0.31, 3.17, 10.37], [6.93, 7.22, 6.96], [1.7, 7.52, 2.0]], "O": [[9.6, 9.58, 2.89], [0.84, 8.04, 1.11], [7.35, 0.01, 2.15], [9.42, 9.72, 7.72], [3.6, 6.68, 5.83], [10.03, 0.73, 6.44], [1.65, 5.51, 7.36], [6.01, 3.8, 1.84], [10.5, 7.71, 8.98], [4.78, 8.31, 1.58], [4.11, 4.59, 8.31], [3.82, 10.8, 8.12], [6.61, 0.05, 8.01], [1.3, 3.91, 10.93], [3.59, 4.61, 0.6], [0.26, 10.19, 10.18], [8.28, 7.43, 7.23], [4.44, 6.56, 10.18], [9.3, 0.92, 9.46], [0.45, 1.83, 10.53], [7.63, 4.77, 6.72], [6.9, 7.97, 3.09], [9.22, 1.13, 3.52], [0.53, 3.25, 6.34], [10.23, 5.53, 6.26], [10.65, 9.31, 5.37], [9.34, 7.26, 4.21], [3.15, 9.86, 5.8], [9.72, 0.47, 1.03], [6.72, 6.62, 0.85], [8.05, 9.43, 4.96], [2.69, 6.63, 1.55], [6.91, 4.8, 4.08], [7.9, 8.35, 9.52], [5.39, 9.41, 4.62], [4.22, 4.0, 3.79], [2.03, 6.44, 9.92], [8.17, 5.55, 9.45], [5.73, 8.74, 10.15], [8.17, 3.61, 0.19], [1.15, 10.38, 7.36], [1.02, 1.99, 4.42], [7.4, 10.38, 10.65], [3.51, 2.57, 10.1], [2.61, 8.4, 8.09], [8.23, 2.46, 6.29], [5.95, 7.03, 7.87], [6.4, 1.75, 0.3], [3.89, 0.49, 3.75], [10.29, 3.81, 9.68], [8.08, 3.11, 8.46], [2.82, 2.49, 5.8], [5.12, 0.67, 6.01], [1.79, 7.65, 3.37], [9.53, 4.03, 4.15], [5.82, 4.01, 10.11], [5.03, 6.13, 2.89], [3.04, 9.12, 10.69], [2.68, 2.41, 1.76], [6.66, 7.26, 5.59], [1.54, 5.04, 4.75], [5.2, 2.18, 8.2], [5.0, 10.69, 0.74]], "Si": [[4.59, 3.34, 9.15], [5.63, 4.59, 3.2], [5.14, 0.67, 7.63], [6.6, 3.33, 0.44], [8.72, 4.08, 9.69], [4.37, 10.59, 5.02], [4.5, 9.22, 0.27], [5.9, 7.27, 2.06], [10.66, 10.22, 6.69], [9.13, 8.21, 8.39], [2.73, 3.25, 0.4], [0.72, 4.94, 6.19], [2.71, 9.84, 7.36], [9.48, 8.84, 4.32], [10.43, 0.54, 10.55], [6.74, 8.56, 4.58], [8.99, 0.03, 2.38], [3.13, 6.07, 0.07], [6.52, 0.25, 0.79]], "Zr": [[3.07, 2.26, 3.71], [6.42, 6.48, 9.83], [8.6, 5.57, 5.02], [8.4, 0.92, 7.79], [9.89, 2.32, 4.87], [3.0, 6.2, 4.09], [3.3, 6.39, 7.85], [1.16, 8.39, 10.13]]}}, "density": {"method": "The volume that VASP's r²SCAN+rVV10 gave after the learned potential's quench.", "known_error": "It was 4% from the measured density (root mean square) in 45 oxide glasses and dense films.", "g_per_cm3": 2.94}, "thermal_conductivity": {"method": "Calculated by the harmonic theory of Allen and Feldman, in r²SCAN+rVV10 without spin, by our plane-wave PAW DFT code. That relaxed the cell's atoms again at its volume, to 0.003 eV/Å, and found its force constants by perturbation theory, at 500 eV and Γ. They were interpolated to 4×4×4 wavevectors, with the long-ranged forces of the Born charges. A mode's diffusivity sums its couplings to the others by the heat flux, and we gave that sum's delta function a Gaussian's standard deviation of 1.5 meV, which is four spacings of the lower half of the modes. The modes have Bose–Einstein statistics, and the structure is frozen at every temperature. Anharmonicity, the long free paths of sound waves, any electrons' heat and a film's interfaces are left out.", "known_error": "It usually reads low, and it failed its check on films. For about 55 bulk oxide glasses at room temperature, it gave a median 0.8 of the measured value, and 0.65 to 1.1 for eight in ten. About a quarter of those were measured as diffusivities, which we multiplied by our own heat capacities. For 19 oxide and nitride films the median was 0.8 too, but that range was 0.5 to 1.6, and it predicted the changes between one laboratory's films no better than assuming none. In–Zn and In–Ga–Zn oxides read 0.45 to 0.75, and no oxide of Hf or Zr could be checked. Other temperatures are nearly unchecked, and the cold values can be much lower still, as Si₃N₄'s was at 100 K.", "at_300_k_w_per_m_k": 0.692, "along_x_y_and_z_at_300_k_w_per_m_k": [0.729, 0.686, 0.662], "by_temperature_w_per_m_k": {"100 K": 0.375, "150 K": 0.5, "200 K": 0.584, "250 K": 0.645, "300 K": 0.692, "400 K": 0.759, "500 K": 0.802, "600 K": 0.832}}, "dielectric_response": {"method": "Perturbation theory in r²SCAN+rVV10 by our DFT code, on a shifted 2×2×2 mesh, with the ions' part from the harmonic modes at Γ. One soft mode can dominate that part in a cell.", "known_error": "These weren't themselves checked against measurements. In 356 oxide cells both constants were a median 2% above those of a method in VASP, whose static constant erred by about 25% against measured oxides. That one was 1.6 to 1.8 times too high for five of nine films with much La or Zr, and only 0.4 to 0.6 of the four highest measured constants, those of Nb₂O₅, SrTa₂O₆, LaLuO₃ and a bismuth borate.", "electronic_dielectric_constant": 2.68, "static_dielectric_constant": 6.82, "mean_born_charges_e": {"B": 2.16, "O": -1.83, "Si": 3.45, "Zr": 4.57}}, "run_times": ["r²SCAN+rVV10 relaxation, perturbation theory with a field and Allen–Feldman sums in our DFT code (96 atoms): 498 s on 16 vCPUs (AMD EPYC)."]}